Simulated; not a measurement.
{"formula": "RhF3", "space_group": "R-3c", "property": "point defect", "of": {"defect": "O on F's site"}, "method": {"name": "HSE06 supercell at one k-point, with the atoms held where r²SCAN left them after a search in PBEsol, and corrected for its size", "program": "VASP 6.6.1, with our DFT code for the band gap and the permittivities, and pydefect 0.10.1 for the correction", "known_error": "Only two deep acceptors' levels were checked, which were 0.06 and 0.13 eV deeper than measured."}, "notes": ["Charges from +1 to −1 were calculated, in a supercell of 64 atoms whose images lie 9.8 Å apart. There, at one mean-value k-point, away from Γ, VASP relaxed eight defect structures with PBEsol, and then, with r²SCAN, the best at each charge that the defect held. A relaxation stops, often at its first step in the second functional, once it is predicted to gain under 4 meV more in the first or 8 meV in the second, and that gain is counted. One that runs out of steps may have up to 50 meV left. The size correction (after Kumagai and Oba) uses a static permittivity of 6.4 to 7.3 by axis.", "Only the nearest neighbours are listed, so longer bonds may be left out.", "In such a compound of Rh, HSE06's gap may be too wide as well as too narrow, and the levels' depths err with it.", "The remaining notes are on the crystal's structure and ground state.", "In our tests on compounds of Rh, Ir, Pd, Pt or Au with oxygen or a halogen, the gap in r²SCAN was typically 30 to 50% narrower than HSE06's, which may itself be too wide."], "caution": "Some of these results are doubtful; see the notes after them.", "structure": {"cell": {"a": 4.884, "c": 13.603}, "sites": [["Rh", "6b", 0, 0, 0], ["F", "18e", 0.3344, 0, 0.25]], "relaxed_in": "r²SCAN", "starting_structure": "a measured one from the Crystallography Open Database"}, "values": {"host_band_gap_eV": 3.15, "stable_charges": [0, -1], "transition_levels": [{"charges": "0/-1", "above_valence_band_eV": 2.63, "below_conduction_band_eV": 0.52}]}, "ground_state": {"method": "r²SCAN", "program": "our DFT code", "energy_above_hull_meV_per_atom": 0, "magnetic_order": "none"}, "notes_on_the_results": {"notes": ["VASP then ran HSE06 on three of the defect's structures and on the perfect cell, with the atoms held. Those are the states that were stable in r²SCAN or might become so, and the hybrid hasn't tested any other charge. The valence-band top is the perfect cell's highest level, moved by r²SCAN's step from its k-point to the true top, and the gap of 3.1 eV is HSE06's by our DFT code.", "As the Fermi level rises through the gap, the defect's charge goes from 0 to −1. (0/−1) lies 2.63 eV above the valence-band top and 0.52 eV below the conduction-band bottom. No positive state was found to be stable in the gap (though the crossing (+1/0) lies only 0.29 eV inside the valence band).", "Counting from the valence-band top, the study from r²SCAN's energies, in the same gap, has (+1/0) at 0.82 eV; (0/−1) at 2.59 eV.", "At a charge of −1, it has 2 Rh at 1.89 Å, where F had 2 Rh at 1.98 Å. At a charge of 0, with one unpaired electron and 58% of the atoms' spin on one O, it has 2 Rh at 1.86 Å, where F had 2 Rh at 1.98 Å.", "At a charge of +1, HSE06 leaves a force of 0.9 eV/Å, net of any in the perfect cell, on an atom of a localised state that misses being stable by 0.29 eV, so that state might gain up to some tenths of an eV by relaxing.", "Not every starting structure settled in the search for a distortion that traps a hole at a charge of −1, so a lower state at a charge of 0 may have been missed."]}, "run_times": {"this_property": ["Our DFT code, r²SCAN single point (8 atoms, 100 k-points): 7 s on 4 vCPUs (AMD EPYC).", "Our DFT code, HSE06 single point with band energies (8 atoms, 196 k-points, bands at 3 k-points): 42 s on 16 vCPUs (AMD EPYC).", "Our DFT code, r²SCAN single point with band energies (8 atoms, 6×6×6 k-mesh, bands at 4 k-points): 7 s on 4 vCPUs (AMD EPYC).", "Our DFT code, r²SCAN DFPT Γ-point phonons, permittivity and Born charges with their ground state (8 atoms, 196 k-points, further k-points of its own for the field's response): 19 s on 16 vCPUs (AMD EPYC).", "pydefect, finite-size charge corrections, 10 runs: 2 to 3 s each on 4 vCPUs, summing to 21 s.", "Its runs, timed or not, include those on the perfect crystal, and the semilocal search for the defect's structures."]}}